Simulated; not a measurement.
{"formula": "PrAs", "space_group": "P4/mmm", "property": "band gap", "method": {"name": "HSE06, without phonons or spin–orbit coupling", "program": "our DFT code", "known_error": "In our tests HSE06 closed several narrow gaps, of up to 0.3 eV, and an optical one of 0.75 eV. A zero can also be false where the real crystal has a lower symmetry."}, "notes": ["The remaining notes are on the crystal's structure and ground state.", "A real form can lie above another if it is made at high pressure or temperature. DFT can also misrank two forms, as r²SCAN puts rutile above anatase, and hcp Co above bcc.", "Pr is calculated as trivalent, with its 4f electrons held in the core, so their moment and levels are left out. Its PAW file is pslibrary's, regenerated with an added f projector that was set by agreement with VASP."], "values": {"band_gap_eV": 0.0}, "structure": {"cell": {"a": 3.871, "c": 3.299}, "sites": [["Pr", "1a", 0, 0, 0], ["As", "1d", 0.5, 0.5, 0.5]], "relaxed_in": "r²SCAN+rVV10", "starting_structure": "a calculated one from the Materials Project"}, "ground_state": {"method": "r²SCAN+rVV10", "program": "our DFT code", "energy_above_hull_meV_per_atom": 484, "band_gap_eV": 0.0, "magnetic_order_without_4f_moments": "none"}, "notes_on_the_results": {"notes": ["The remaining notes are on the crystal's structure and ground state.", "The crystal lies 484 meV per atom above another structure of this formula, a measured one (COD 9008698) in space group Fm-3m."]}, "run_times": {"this_property": ["Our DFT code, HSE06 single point with band energies (2 atoms, 288 k-points, bands at 6 k-points): 85 s on 16 vCPUs (Intel Xeon)."]}}